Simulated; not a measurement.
{"series": "O K edges: oxygen vacancies in amorphous In–Ga–Zn oxides in which Zn is 1/4 of the cations", "what_changes": "how much of the rest is Ga, in place of In, and the rate of cooling where the members' names differ in it", "about": "These values are gathered from the members' own records, and the series may have further members that aren't given here. A pair of members is compared in the methods that have both. The methods disagree on it if two put it in opposite orders, each by more than any stated margin, and it's otherwise too close to tell if one is within that margin. Signs are counted likewise. A percentage is null where the mean size is within the margin. Agreement between methods doesn't show that they're right.", "quantities": [{"quantity": "the mean over a film of the change from the perfect film in the edge of the most changed O within 4 Å at charge +2, in eV", "methods_and_checks": ["Plane-wave PAW DFT in VASP 6.6.1, with the potentials In_d, Ga_d_GW, Zn, O and H, at 450 eV, in a periodic amorphous cell of about 72 metal atoms, made self-consistent at the one k-point (¼, ¼, ¼). Each run begins with a rough one in PBEsol, which in a charged cell gives a BRMIX warning, as it starts from neutral atoms. Every run is a single point at a structure that r²SCAN relaxed in our DFT code, in a cell that a learned potential had quenched. A defect's structure is a minimum from a search about one site. It needn't be the lowest there, nor its charge the stable one. The cell has one defect for about 100 O, and a uniform background cancels any charge. Its O are matched to the perfect film's by the least movement, which also names any vacant site, and a distance from the defect is from the nearest of that site and its H. The O K edge is the absorption of X-rays by one O's 1s electron, in the dipole approximation, as the mean of three polarisations. The cell is made self-consistent, without spin, with a whole 1s electron or half of one taken from that O and from the cell, in the meta-GGA r²SCAN or LAK. With that density held, the empty levels are found at four special k-points. A line's energy is its level, plus the cost in total energy of the whole hole in the same functional, plus one constant for each method, which puts crystalline ZnO's highest peak at 537.6 eV, the median of seven published spectra, which span 1.1 eV. Lines are Gaussians, 1 eV wide at half height, and there are no vibrations or excitations of a second electron. Everything is for 528 to 548 eV. The edge is where the cross-section first reaches 0.25 Mb, the mean energy is weighted by it, and a peak is a maximum that stands out by 3% of the highest. An initial-state shift is the depth of r²SCAN's 1s level with no hole, less the mean in the perfect cell. For that, the levels of the half of the atoms that lie furthest from the defect are aligned with the perfect cell's. The O is the hydroxyl's, or at a vacancy the one within 4 Å whose level the vacancy changes most, up or down. It's compared with the O at the same site of the perfect film. A film's spectrum would be the mean over all its O. In, Ga and Zn count as bonded to O within 2.65, 2.35 and 2.5 Å, and to H within 2.45, 2.2 and 2.25, and H to O within 1.3. At three sites in r²SCAN with a whole hole, a 3×3×3 mesh in place of the four k-points changed the cross-section by 1% on average, and moved the edge and peaks by at most 0.1 eV, though a faint peak can come or go. No larger cell was tried, and no second code has repeated a spectrum. Six measured peaks of crystalline β-Ga₂O₃, In₂O₃ and Mg(OH)₂ were compared with our nearest ones. On the scale that we had fixed beforehand, from the highest peaks of ZnO and MgO, r²SCAN's with a whole hole were 1.0 eV off on average, or 30% of the peaks' spacing, which misses our bar of 15%. That matched different peaks of MgO, so after seeing the spectra we set the scale here on ZnO alone. On it the miss is 0.5 eV (15%) with a whole hole in either functional, which is no fresh test. Half a hole does as well on the oxides, but gives no separate first peak in the hydroxide. The heights weren't checked, and we found no measured spectrum of a film like these or of a defect. Sites with no such form, which can be most of them, give no value. Two sites that lead to one form count once, and a quantity is over those that have it in all its methods. The methods share their atoms, so they can agree on a difference that is only the sample's scatter."], "members": [{"member": "In:Ga:Zn = 2:1:1, cooled at 10 K/ps", "note": "Over 34 values, with a standard error of about 0.07. In 4, the form lies over another that a wider search found at its site. In 1, the form relaxes to another structure in HSE06. In 16, the form leaves a lasting rearrangement of the film.", "r²SCAN, whole hole": -0.07, "r²SCAN, half a hole": -0.15, "LAK, whole hole": -0.11}, {"member": "In:Ga:Zn = 1:2:1, cooled at 10 K/ps", "note": "Over 34 values, with a standard error of about 0.08. In 12, the form leaves a lasting rearrangement of the film. In 4, the form lies over another that a wider search found at its site. In 2, the form relaxes to another structure in HSE06.", "r²SCAN, whole hole": -0.22, "r²SCAN, half a hole": -0.25, "LAK, whole hole": -0.28}], "agreement": {"margin": 0.11, "all methods": {"on_each_member's_sign": {"agree": 1, "disagree": 0, "too_close_to_tell": 1}, "on_each_pair's_order": {"agree": 0, "disagree": 0, "too_close_to_tell": 1}}, "r²SCAN, half a hole against r²SCAN, whole hole": {"on_each_member's_sign": {"agree": 1, "disagree": 0, "too_close_to_tell": 1}, "on_each_pair's_order": {"agree": 0, "disagree": 0, "too_close_to_tell": 1}, "mean_difference": -0.055, "mean_absolute_difference_as_percent_of_the_mean_size": 37.9, "mean_absolute_difference_in_changes_between_members_as_percent_of_their_mean_size": 33.3}, "LAK, whole hole against r²SCAN, whole hole": {"on_each_member's_sign": {"agree": 1, "disagree": 0, "too_close_to_tell": 1}, "on_each_pair's_order": {"agree": 1, "disagree": 0}, "mean_difference": -0.05, "mean_absolute_difference_as_percent_of_the_mean_size": 34.5, "mean_absolute_difference_in_changes_between_members_as_percent_of_their_mean_size": 13.3}}}, {"quantity": "the mean over a film of the change from the perfect film in the edge of the most changed O within 4 Å at charge 0, in eV", "methods_and_checks": ["Plane-wave PAW DFT in VASP 6.6.1, with the potentials In_d, Ga_d_GW, Zn, O and H, at 450 eV, in a periodic amorphous cell of about 72 metal atoms, made self-consistent at the one k-point (¼, ¼, ¼). Each run begins with a rough one in PBEsol, which in a charged cell gives a BRMIX warning, as it starts from neutral atoms. Every run is a single point at a structure that r²SCAN relaxed in our DFT code, in a cell that a learned potential had quenched. A defect's structure is a minimum from a search about one site. It needn't be the lowest there, nor its charge the stable one. The cell has one defect for about 100 O, and a uniform background cancels any charge. Its O are matched to the perfect film's by the least movement, which also names any vacant site, and a distance from the defect is from the nearest of that site and its H. The O K edge is the absorption of X-rays by one O's 1s electron, in the dipole approximation, as the mean of three polarisations. The cell is made self-consistent, without spin, with a whole 1s electron or half of one taken from that O and from the cell, in the meta-GGA r²SCAN or LAK. With that density held, the empty levels are found at four special k-points. A line's energy is its level, plus the cost in total energy of the whole hole in the same functional, plus one constant for each method, which puts crystalline ZnO's highest peak at 537.6 eV, the median of seven published spectra, which span 1.1 eV. Lines are Gaussians, 1 eV wide at half height, and there are no vibrations or excitations of a second electron. Everything is for 528 to 548 eV. The edge is where the cross-section first reaches 0.25 Mb, the mean energy is weighted by it, and a peak is a maximum that stands out by 3% of the highest. An initial-state shift is the depth of r²SCAN's 1s level with no hole, less the mean in the perfect cell. For that, the levels of the half of the atoms that lie furthest from the defect are aligned with the perfect cell's. The O is the hydroxyl's, or at a vacancy the one within 4 Å whose level the vacancy changes most, up or down. It's compared with the O at the same site of the perfect film. A film's spectrum would be the mean over all its O. In, Ga and Zn count as bonded to O within 2.65, 2.35 and 2.5 Å, and to H within 2.45, 2.2 and 2.25, and H to O within 1.3. At three sites in r²SCAN with a whole hole, a 3×3×3 mesh in place of the four k-points changed the cross-section by 1% on average, and moved the edge and peaks by at most 0.1 eV, though a faint peak can come or go. No larger cell was tried, and no second code has repeated a spectrum. Six measured peaks of crystalline β-Ga₂O₃, In₂O₃ and Mg(OH)₂ were compared with our nearest ones. On the scale that we had fixed beforehand, from the highest peaks of ZnO and MgO, r²SCAN's with a whole hole were 1.0 eV off on average, or 30% of the peaks' spacing, which misses our bar of 15%. That matched different peaks of MgO, so after seeing the spectra we set the scale here on ZnO alone. On it the miss is 0.5 eV (15%) with a whole hole in either functional, which is no fresh test. Half a hole does as well on the oxides, but gives no separate first peak in the hydroxide. The heights weren't checked, and we found no measured spectrum of a film like these or of a defect. Sites with no such form, which can be most of them, give no value. Two sites that lead to one form count once, and a quantity is over those that have it in all its methods. The methods share their atoms, so they can agree on a difference that is only the sample's scatter."], "members": [{"member": "In:Ga:Zn = 2:1:1, cooled at 10 K/ps", "note": "Over 33 values, with a standard error of about 0.06. In 4, the form leaves a lasting rearrangement of the film. In 3, the form is shallow in r²SCAN, and may ionise in a larger cell. In 1, the form lies over another that a wider search found at its site.", "r²SCAN, whole hole": -0.33, "r²SCAN, half a hole": -0.42, "LAK, whole hole": -0.35}, {"member": "In:Ga:Zn = 1:2:1, cooled at 10 K/ps", "note": "Over 32 values, with a standard error of about 0.06. In 7, the form leaves a lasting rearrangement of the film.", "r²SCAN, whole hole": -0.27, "r²SCAN, half a hole": -0.31, "LAK, whole hole": -0.27}], "agreement": {"margin": 0.09, "all methods": {"on_each_member's_sign": {"agree": 2, "disagree": 0}, "on_each_pair's_order": {"agree": 0, "disagree": 0, "too_close_to_tell": 1}}, "r²SCAN, half a hole against r²SCAN, whole hole": {"on_each_member's_sign": {"agree": 2, "disagree": 0}, "on_each_pair's_order": {"agree": 0, "disagree": 0, "too_close_to_tell": 1}, "mean_difference": -0.065, "mean_absolute_difference_as_percent_of_the_mean_size": 21.7, "mean_absolute_difference_in_changes_between_members_as_percent_of_their_mean_size": null}, "LAK, whole hole against r²SCAN, whole hole": {"on_each_member's_sign": {"agree": 2, "disagree": 0}, "on_each_pair's_order": {"agree": 0, "disagree": 0, "too_close_to_tell": 1}, "mean_difference": -0.01, "mean_absolute_difference_as_percent_of_the_mean_size": 3.3, "mean_absolute_difference_in_changes_between_members_as_percent_of_their_mean_size": null}}}, {"quantity": "the mean over a film of the change from the perfect film in the mean energy of the most changed O within 4 Å at charge +2, in eV", "methods_and_checks": ["Plane-wave PAW DFT in VASP 6.6.1, with the potentials In_d, Ga_d_GW, Zn, O and H, at 450 eV, in a periodic amorphous cell of about 72 metal atoms, made self-consistent at the one k-point (¼, ¼, ¼). Each run begins with a rough one in PBEsol, which in a charged cell gives a BRMIX warning, as it starts from neutral atoms. Every run is a single point at a structure that r²SCAN relaxed in our DFT code, in a cell that a learned potential had quenched. A defect's structure is a minimum from a search about one site. It needn't be the lowest there, nor its charge the stable one. The cell has one defect for about 100 O, and a uniform background cancels any charge. Its O are matched to the perfect film's by the least movement, which also names any vacant site, and a distance from the defect is from the nearest of that site and its H. The O K edge is the absorption of X-rays by one O's 1s electron, in the dipole approximation, as the mean of three polarisations. The cell is made self-consistent, without spin, with a whole 1s electron or half of one taken from that O and from the cell, in the meta-GGA r²SCAN or LAK. With that density held, the empty levels are found at four special k-points. A line's energy is its level, plus the cost in total energy of the whole hole in the same functional, plus one constant for each method, which puts crystalline ZnO's highest peak at 537.6 eV, the median of seven published spectra, which span 1.1 eV. Lines are Gaussians, 1 eV wide at half height, and there are no vibrations or excitations of a second electron. Everything is for 528 to 548 eV. The edge is where the cross-section first reaches 0.25 Mb, the mean energy is weighted by it, and a peak is a maximum that stands out by 3% of the highest. An initial-state shift is the depth of r²SCAN's 1s level with no hole, less the mean in the perfect cell. For that, the levels of the half of the atoms that lie furthest from the defect are aligned with the perfect cell's. The O is the hydroxyl's, or at a vacancy the one within 4 Å whose level the vacancy changes most, up or down. It's compared with the O at the same site of the perfect film. A film's spectrum would be the mean over all its O. In, Ga and Zn count as bonded to O within 2.65, 2.35 and 2.5 Å, and to H within 2.45, 2.2 and 2.25, and H to O within 1.3. At three sites in r²SCAN with a whole hole, a 3×3×3 mesh in place of the four k-points changed the cross-section by 1% on average, and moved the edge and peaks by at most 0.1 eV, though a faint peak can come or go. No larger cell was tried, and no second code has repeated a spectrum. Six measured peaks of crystalline β-Ga₂O₃, In₂O₃ and Mg(OH)₂ were compared with our nearest ones. On the scale that we had fixed beforehand, from the highest peaks of ZnO and MgO, r²SCAN's with a whole hole were 1.0 eV off on average, or 30% of the peaks' spacing, which misses our bar of 15%. That matched different peaks of MgO, so after seeing the spectra we set the scale here on ZnO alone. On it the miss is 0.5 eV (15%) with a whole hole in either functional, which is no fresh test. Half a hole does as well on the oxides, but gives no separate first peak in the hydroxide. The heights weren't checked, and we found no measured spectrum of a film like these or of a defect. Sites with no such form, which can be most of them, give no value. Two sites that lead to one form count once, and a quantity is over those that have it in all its methods. The methods share their atoms, so they can agree on a difference that is only the sample's scatter."], "members": [{"member": "In:Ga:Zn = 2:1:1, cooled at 10 K/ps", "note": "Over 34 values, with a standard error of about 0.04. In 4, the form lies over another that a wider search found at its site. In 1, the form relaxes to another structure in HSE06. In 16, the form leaves a lasting rearrangement of the film.", "r²SCAN, whole hole": -0.08, "r²SCAN, half a hole": -0.14, "LAK, whole hole": -0.1}, {"member": "In:Ga:Zn = 1:2:1, cooled at 10 K/ps", "note": "Over 34 values, with a standard error of about 0.05. In 12, the form leaves a lasting rearrangement of the film. In 4, the form lies over another that a wider search found at its site. In 2, the form relaxes to another structure in HSE06.", "r²SCAN, whole hole": -0.13, "r²SCAN, half a hole": -0.17, "LAK, whole hole": -0.14}], "agreement": {"margin": 0.07, "all methods": {"on_each_member's_sign": {"agree": 2, "disagree": 0}, "on_each_pair's_order": {"agree": 0, "disagree": 0, "too_close_to_tell": 1}}, "r²SCAN, half a hole against r²SCAN, whole hole": {"on_each_member's_sign": {"agree": 2, "disagree": 0}, "on_each_pair's_order": {"agree": 0, "disagree": 0, "too_close_to_tell": 1}, "mean_difference": -0.05, "mean_absolute_difference_as_percent_of_the_mean_size": 47.6, "mean_absolute_difference_in_changes_between_members_as_percent_of_their_mean_size": null}, "LAK, whole hole against r²SCAN, whole hole": {"on_each_member's_sign": {"agree": 2, "disagree": 0}, "on_each_pair's_order": {"agree": 0, "disagree": 0, "too_close_to_tell": 1}, "mean_difference": -0.015, "mean_absolute_difference_as_percent_of_the_mean_size": 14.3, "mean_absolute_difference_in_changes_between_members_as_percent_of_their_mean_size": null}}}, {"quantity": "the mean over a film of the change from the perfect film in the mean energy of the most changed O within 4 Å at charge 0, in eV", "methods_and_checks": ["Plane-wave PAW DFT in VASP 6.6.1, with the potentials In_d, Ga_d_GW, Zn, O and H, at 450 eV, in a periodic amorphous cell of about 72 metal atoms, made self-consistent at the one k-point (¼, ¼, ¼). Each run begins with a rough one in PBEsol, which in a charged cell gives a BRMIX warning, as it starts from neutral atoms. Every run is a single point at a structure that r²SCAN relaxed in our DFT code, in a cell that a learned potential had quenched. A defect's structure is a minimum from a search about one site. It needn't be the lowest there, nor its charge the stable one. The cell has one defect for about 100 O, and a uniform background cancels any charge. Its O are matched to the perfect film's by the least movement, which also names any vacant site, and a distance from the defect is from the nearest of that site and its H. The O K edge is the absorption of X-rays by one O's 1s electron, in the dipole approximation, as the mean of three polarisations. The cell is made self-consistent, without spin, with a whole 1s electron or half of one taken from that O and from the cell, in the meta-GGA r²SCAN or LAK. With that density held, the empty levels are found at four special k-points. A line's energy is its level, plus the cost in total energy of the whole hole in the same functional, plus one constant for each method, which puts crystalline ZnO's highest peak at 537.6 eV, the median of seven published spectra, which span 1.1 eV. Lines are Gaussians, 1 eV wide at half height, and there are no vibrations or excitations of a second electron. Everything is for 528 to 548 eV. The edge is where the cross-section first reaches 0.25 Mb, the mean energy is weighted by it, and a peak is a maximum that stands out by 3% of the highest. An initial-state shift is the depth of r²SCAN's 1s level with no hole, less the mean in the perfect cell. For that, the levels of the half of the atoms that lie furthest from the defect are aligned with the perfect cell's. The O is the hydroxyl's, or at a vacancy the one within 4 Å whose level the vacancy changes most, up or down. It's compared with the O at the same site of the perfect film. A film's spectrum would be the mean over all its O. In, Ga and Zn count as bonded to O within 2.65, 2.35 and 2.5 Å, and to H within 2.45, 2.2 and 2.25, and H to O within 1.3. At three sites in r²SCAN with a whole hole, a 3×3×3 mesh in place of the four k-points changed the cross-section by 1% on average, and moved the edge and peaks by at most 0.1 eV, though a faint peak can come or go. No larger cell was tried, and no second code has repeated a spectrum. Six measured peaks of crystalline β-Ga₂O₃, In₂O₃ and Mg(OH)₂ were compared with our nearest ones. On the scale that we had fixed beforehand, from the highest peaks of ZnO and MgO, r²SCAN's with a whole hole were 1.0 eV off on average, or 30% of the peaks' spacing, which misses our bar of 15%. That matched different peaks of MgO, so after seeing the spectra we set the scale here on ZnO alone. On it the miss is 0.5 eV (15%) with a whole hole in either functional, which is no fresh test. Half a hole does as well on the oxides, but gives no separate first peak in the hydroxide. The heights weren't checked, and we found no measured spectrum of a film like these or of a defect. Sites with no such form, which can be most of them, give no value. Two sites that lead to one form count once, and a quantity is over those that have it in all its methods. The methods share their atoms, so they can agree on a difference that is only the sample's scatter."], "members": [{"member": "In:Ga:Zn = 2:1:1, cooled at 10 K/ps", "note": "Over 33 values, with a standard error of about 0.04. In 4, the form leaves a lasting rearrangement of the film. In 3, the form is shallow in r²SCAN, and may ionise in a larger cell. In 1, the form lies over another that a wider search found at its site.", "r²SCAN, whole hole": -0.03, "r²SCAN, half a hole": -0.14, "LAK, whole hole": -0.03}, {"member": "In:Ga:Zn = 1:2:1, cooled at 10 K/ps", "note": "Over 32 values, with a standard error of about 0.04. In 7, the form leaves a lasting rearrangement of the film.", "r²SCAN, whole hole": 0.0, "r²SCAN, half a hole": -0.07, "LAK, whole hole": 0.0}], "agreement": {"margin": 0.05, "all methods": {"on_each_member's_sign": {"agree": 0, "disagree": 0, "too_close_to_tell": 2}, "on_each_pair's_order": {"agree": 0, "disagree": 0, "too_close_to_tell": 1}}, "r²SCAN, half a hole against r²SCAN, whole hole": {"on_each_member's_sign": {"agree": 0, "disagree": 0, "too_close_to_tell": 2}, "on_each_pair's_order": {"agree": 0, "disagree": 0, "too_close_to_tell": 1}, "mean_difference": -0.09, "mean_absolute_difference_as_percent_of_the_mean_size": null, "mean_absolute_difference_in_changes_between_members_as_percent_of_their_mean_size": null}, "LAK, whole hole against r²SCAN, whole hole": {"on_each_member's_sign": {"agree": 0, "disagree": 0, "too_close_to_tell": 2}, "on_each_pair's_order": {"agree": 0, "disagree": 0, "too_close_to_tell": 1}, "mean_difference": 0.0, "mean_absolute_difference_as_percent_of_the_mean_size": null, "mean_absolute_difference_in_changes_between_members_as_percent_of_their_mean_size": null}}}, {"quantity": "the mean over a film of the edge of the most changed O within 4 Å at charge +2, in eV", "methods_and_checks": ["Plane-wave PAW DFT in VASP 6.6.1, with the potentials In_d, Ga_d_GW, Zn, O and H, at 450 eV, in a periodic amorphous cell of about 72 metal atoms, made self-consistent at the one k-point (¼, ¼, ¼). Each run begins with a rough one in PBEsol, which in a charged cell gives a BRMIX warning, as it starts from neutral atoms. Every run is a single point at a structure that r²SCAN relaxed in our DFT code, in a cell that a learned potential had quenched. A defect's structure is a minimum from a search about one site. It needn't be the lowest there, nor its charge the stable one. The cell has one defect for about 100 O, and a uniform background cancels any charge. Its O are matched to the perfect film's by the least movement, which also names any vacant site, and a distance from the defect is from the nearest of that site and its H. The O K edge is the absorption of X-rays by one O's 1s electron, in the dipole approximation, as the mean of three polarisations. The cell is made self-consistent, without spin, with a whole 1s electron or half of one taken from that O and from the cell, in the meta-GGA r²SCAN or LAK. With that density held, the empty levels are found at four special k-points. A line's energy is its level, plus the cost in total energy of the whole hole in the same functional, plus one constant for each method, which puts crystalline ZnO's highest peak at 537.6 eV, the median of seven published spectra, which span 1.1 eV. Lines are Gaussians, 1 eV wide at half height, and there are no vibrations or excitations of a second electron. Everything is for 528 to 548 eV. The edge is where the cross-section first reaches 0.25 Mb, the mean energy is weighted by it, and a peak is a maximum that stands out by 3% of the highest. An initial-state shift is the depth of r²SCAN's 1s level with no hole, less the mean in the perfect cell. For that, the levels of the half of the atoms that lie furthest from the defect are aligned with the perfect cell's. The O is the hydroxyl's, or at a vacancy the one within 4 Å whose level the vacancy changes most, up or down. It's compared with the O at the same site of the perfect film. A film's spectrum would be the mean over all its O. In, Ga and Zn count as bonded to O within 2.65, 2.35 and 2.5 Å, and to H within 2.45, 2.2 and 2.25, and H to O within 1.3. At three sites in r²SCAN with a whole hole, a 3×3×3 mesh in place of the four k-points changed the cross-section by 1% on average, and moved the edge and peaks by at most 0.1 eV, though a faint peak can come or go. No larger cell was tried, and no second code has repeated a spectrum. Six measured peaks of crystalline β-Ga₂O₃, In₂O₃ and Mg(OH)₂ were compared with our nearest ones. On the scale that we had fixed beforehand, from the highest peaks of ZnO and MgO, r²SCAN's with a whole hole were 1.0 eV off on average, or 30% of the peaks' spacing, which misses our bar of 15%. That matched different peaks of MgO, so after seeing the spectra we set the scale here on ZnO alone. On it the miss is 0.5 eV (15%) with a whole hole in either functional, which is no fresh test. Half a hole does as well on the oxides, but gives no separate first peak in the hydroxide. The heights weren't checked, and we found no measured spectrum of a film like these or of a defect. Sites with no such form, which can be most of them, give no value. Two sites that lead to one form count once, and a quantity is over those that have it in all its methods. The methods share their atoms, so they can agree on a difference that is only the sample's scatter."], "members": [{"member": "In:Ga:Zn = 2:1:1, cooled at 10 K/ps", "note": "Over 34 values, with a standard error of about 0.09. In 4, the form lies over another that a wider search found at its site. In 1, the form relaxes to another structure in HSE06. In 16, the form leaves a lasting rearrangement of the film.", "r²SCAN, whole hole": 531.74, "r²SCAN, half a hole": 531.6, "LAK, whole hole": 531.64}, {"member": "In:Ga:Zn = 1:2:1, cooled at 10 K/ps", "note": "Over 34 values, with a standard error of about 0.09. In 12, the form leaves a lasting rearrangement of the film. In 4, the form lies over another that a wider search found at its site. In 2, the form relaxes to another structure in HSE06.", "r²SCAN, whole hole": 532.09, "r²SCAN, half a hole": 532.05, "LAK, whole hole": 531.97}], "agreement": {"margin": 0.13, "all methods": {"on_each_member's_sign": {"agree": 2, "disagree": 0}, "on_each_pair's_order": {"agree": 1, "disagree": 0}}, "r²SCAN, half a hole against r²SCAN, whole hole": {"on_each_member's_sign": {"agree": 2, "disagree": 0}, "on_each_pair's_order": {"agree": 1, "disagree": 0}, "mean_difference": -0.09, "mean_absolute_difference_as_percent_of_the_mean_size": 0.0, "mean_absolute_difference_in_changes_between_members_as_percent_of_their_mean_size": 28.6}, "LAK, whole hole against r²SCAN, whole hole": {"on_each_member's_sign": {"agree": 2, "disagree": 0}, "on_each_pair's_order": {"agree": 1, "disagree": 0}, "mean_difference": -0.11, "mean_absolute_difference_as_percent_of_the_mean_size": 0.0, "mean_absolute_difference_in_changes_between_members_as_percent_of_their_mean_size": 5.7}}}, {"quantity": "the mean over a film of the edge of the most changed O within 4 Å at charge 0, in eV", "methods_and_checks": ["Plane-wave PAW DFT in VASP 6.6.1, with the potentials In_d, Ga_d_GW, Zn, O and H, at 450 eV, in a periodic amorphous cell of about 72 metal atoms, made self-consistent at the one k-point (¼, ¼, ¼). Each run begins with a rough one in PBEsol, which in a charged cell gives a BRMIX warning, as it starts from neutral atoms. Every run is a single point at a structure that r²SCAN relaxed in our DFT code, in a cell that a learned potential had quenched. A defect's structure is a minimum from a search about one site. It needn't be the lowest there, nor its charge the stable one. The cell has one defect for about 100 O, and a uniform background cancels any charge. Its O are matched to the perfect film's by the least movement, which also names any vacant site, and a distance from the defect is from the nearest of that site and its H. The O K edge is the absorption of X-rays by one O's 1s electron, in the dipole approximation, as the mean of three polarisations. The cell is made self-consistent, without spin, with a whole 1s electron or half of one taken from that O and from the cell, in the meta-GGA r²SCAN or LAK. With that density held, the empty levels are found at four special k-points. A line's energy is its level, plus the cost in total energy of the whole hole in the same functional, plus one constant for each method, which puts crystalline ZnO's highest peak at 537.6 eV, the median of seven published spectra, which span 1.1 eV. Lines are Gaussians, 1 eV wide at half height, and there are no vibrations or excitations of a second electron. Everything is for 528 to 548 eV. The edge is where the cross-section first reaches 0.25 Mb, the mean energy is weighted by it, and a peak is a maximum that stands out by 3% of the highest. An initial-state shift is the depth of r²SCAN's 1s level with no hole, less the mean in the perfect cell. For that, the levels of the half of the atoms that lie furthest from the defect are aligned with the perfect cell's. The O is the hydroxyl's, or at a vacancy the one within 4 Å whose level the vacancy changes most, up or down. It's compared with the O at the same site of the perfect film. A film's spectrum would be the mean over all its O. In, Ga and Zn count as bonded to O within 2.65, 2.35 and 2.5 Å, and to H within 2.45, 2.2 and 2.25, and H to O within 1.3. At three sites in r²SCAN with a whole hole, a 3×3×3 mesh in place of the four k-points changed the cross-section by 1% on average, and moved the edge and peaks by at most 0.1 eV, though a faint peak can come or go. No larger cell was tried, and no second code has repeated a spectrum. Six measured peaks of crystalline β-Ga₂O₃, In₂O₃ and Mg(OH)₂ were compared with our nearest ones. On the scale that we had fixed beforehand, from the highest peaks of ZnO and MgO, r²SCAN's with a whole hole were 1.0 eV off on average, or 30% of the peaks' spacing, which misses our bar of 15%. That matched different peaks of MgO, so after seeing the spectra we set the scale here on ZnO alone. On it the miss is 0.5 eV (15%) with a whole hole in either functional, which is no fresh test. Half a hole does as well on the oxides, but gives no separate first peak in the hydroxide. The heights weren't checked, and we found no measured spectrum of a film like these or of a defect. Sites with no such form, which can be most of them, give no value. Two sites that lead to one form count once, and a quantity is over those that have it in all its methods. The methods share their atoms, so they can agree on a difference that is only the sample's scatter."], "members": [{"member": "In:Ga:Zn = 2:1:1, cooled at 10 K/ps", "note": "Over 33 values, with a standard error of about 0.07. In 4, the form leaves a lasting rearrangement of the film. In 3, the form is shallow in r²SCAN, and may ionise in a larger cell. In 1, the form lies over another that a wider search found at its site.", "r²SCAN, whole hole": 531.43, "r²SCAN, half a hole": 531.23, "LAK, whole hole": 531.36}, {"member": "In:Ga:Zn = 1:2:1, cooled at 10 K/ps", "note": "Over 32 values, with a standard error of about 0.10. In 7, the form leaves a lasting rearrangement of the film.", "r²SCAN, whole hole": 531.97, "r²SCAN, half a hole": 531.9, "LAK, whole hole": 531.91}], "agreement": {"margin": 0.14, "all methods": {"on_each_member's_sign": {"agree": 2, "disagree": 0}, "on_each_pair's_order": {"agree": 1, "disagree": 0}}, "r²SCAN, half a hole against r²SCAN, whole hole": {"on_each_member's_sign": {"agree": 2, "disagree": 0}, "on_each_pair's_order": {"agree": 1, "disagree": 0}, "mean_difference": -0.135, "mean_absolute_difference_as_percent_of_the_mean_size": 0.0, "mean_absolute_difference_in_changes_between_members_as_percent_of_their_mean_size": 24.1}, "LAK, whole hole against r²SCAN, whole hole": {"on_each_member's_sign": {"agree": 2, "disagree": 0}, "on_each_pair's_order": {"agree": 1, "disagree": 0}, "mean_difference": -0.065, "mean_absolute_difference_as_percent_of_the_mean_size": 0.0, "mean_absolute_difference_in_changes_between_members_as_percent_of_their_mean_size": 1.9}}}, {"quantity": "the mean over a film of the mean energy of the most changed O within 4 Å at charge +2, in eV", "methods_and_checks": ["Plane-wave PAW DFT in VASP 6.6.1, with the potentials In_d, Ga_d_GW, Zn, O and H, at 450 eV, in a periodic amorphous cell of about 72 metal atoms, made self-consistent at the one k-point (¼, ¼, ¼). Each run begins with a rough one in PBEsol, which in a charged cell gives a BRMIX warning, as it starts from neutral atoms. Every run is a single point at a structure that r²SCAN relaxed in our DFT code, in a cell that a learned potential had quenched. A defect's structure is a minimum from a search about one site. It needn't be the lowest there, nor its charge the stable one. The cell has one defect for about 100 O, and a uniform background cancels any charge. Its O are matched to the perfect film's by the least movement, which also names any vacant site, and a distance from the defect is from the nearest of that site and its H. The O K edge is the absorption of X-rays by one O's 1s electron, in the dipole approximation, as the mean of three polarisations. The cell is made self-consistent, without spin, with a whole 1s electron or half of one taken from that O and from the cell, in the meta-GGA r²SCAN or LAK. With that density held, the empty levels are found at four special k-points. A line's energy is its level, plus the cost in total energy of the whole hole in the same functional, plus one constant for each method, which puts crystalline ZnO's highest peak at 537.6 eV, the median of seven published spectra, which span 1.1 eV. Lines are Gaussians, 1 eV wide at half height, and there are no vibrations or excitations of a second electron. Everything is for 528 to 548 eV. The edge is where the cross-section first reaches 0.25 Mb, the mean energy is weighted by it, and a peak is a maximum that stands out by 3% of the highest. An initial-state shift is the depth of r²SCAN's 1s level with no hole, less the mean in the perfect cell. For that, the levels of the half of the atoms that lie furthest from the defect are aligned with the perfect cell's. The O is the hydroxyl's, or at a vacancy the one within 4 Å whose level the vacancy changes most, up or down. It's compared with the O at the same site of the perfect film. A film's spectrum would be the mean over all its O. In, Ga and Zn count as bonded to O within 2.65, 2.35 and 2.5 Å, and to H within 2.45, 2.2 and 2.25, and H to O within 1.3. At three sites in r²SCAN with a whole hole, a 3×3×3 mesh in place of the four k-points changed the cross-section by 1% on average, and moved the edge and peaks by at most 0.1 eV, though a faint peak can come or go. No larger cell was tried, and no second code has repeated a spectrum. Six measured peaks of crystalline β-Ga₂O₃, In₂O₃ and Mg(OH)₂ were compared with our nearest ones. On the scale that we had fixed beforehand, from the highest peaks of ZnO and MgO, r²SCAN's with a whole hole were 1.0 eV off on average, or 30% of the peaks' spacing, which misses our bar of 15%. That matched different peaks of MgO, so after seeing the spectra we set the scale here on ZnO alone. On it the miss is 0.5 eV (15%) with a whole hole in either functional, which is no fresh test. Half a hole does as well on the oxides, but gives no separate first peak in the hydroxide. The heights weren't checked, and we found no measured spectrum of a film like these or of a defect. Sites with no such form, which can be most of them, give no value. Two sites that lead to one form count once, and a quantity is over those that have it in all its methods. The methods share their atoms, so they can agree on a difference that is only the sample's scatter."], "members": [{"member": "In:Ga:Zn = 2:1:1, cooled at 10 K/ps", "note": "Over 34 values, with a standard error of about 0.05. In 4, the form lies over another that a wider search found at its site. In 1, the form relaxes to another structure in HSE06. In 16, the form leaves a lasting rearrangement of the film.", "r²SCAN, whole hole": 538.49, "r²SCAN, half a hole": 538.68, "LAK, whole hole": 538.45}, {"member": "In:Ga:Zn = 1:2:1, cooled at 10 K/ps", "note": "Over 34 values, with a standard error of about 0.05. In 12, the form leaves a lasting rearrangement of the film. In 4, the form lies over another that a wider search found at its site. In 2, the form relaxes to another structure in HSE06.", "r²SCAN, whole hole": 538.52, "r²SCAN, half a hole": 538.82, "LAK, whole hole": 538.47}], "agreement": {"margin": 0.07, "all methods": {"on_each_member's_sign": {"agree": 2, "disagree": 0}, "on_each_pair's_order": {"agree": 0, "disagree": 0, "too_close_to_tell": 1}}, "r²SCAN, half a hole against r²SCAN, whole hole": {"on_each_member's_sign": {"agree": 2, "disagree": 0}, "on_each_pair's_order": {"agree": 0, "disagree": 0, "too_close_to_tell": 1}, "mean_difference": 0.245, "mean_absolute_difference_as_percent_of_the_mean_size": 0.0, "mean_absolute_difference_in_changes_between_members_as_percent_of_their_mean_size": null}, "LAK, whole hole against r²SCAN, whole hole": {"on_each_member's_sign": {"agree": 2, "disagree": 0}, "on_each_pair's_order": {"agree": 0, "disagree": 0, "too_close_to_tell": 1}, "mean_difference": -0.045, "mean_absolute_difference_as_percent_of_the_mean_size": 0.0, "mean_absolute_difference_in_changes_between_members_as_percent_of_their_mean_size": null}}}, {"quantity": "the mean over a film of the mean energy of the most changed O within 4 Å at charge 0, in eV", "methods_and_checks": ["Plane-wave PAW DFT in VASP 6.6.1, with the potentials In_d, Ga_d_GW, Zn, O and H, at 450 eV, in a periodic amorphous cell of about 72 metal atoms, made self-consistent at the one k-point (¼, ¼, ¼). Each run begins with a rough one in PBEsol, which in a charged cell gives a BRMIX warning, as it starts from neutral atoms. Every run is a single point at a structure that r²SCAN relaxed in our DFT code, in a cell that a learned potential had quenched. A defect's structure is a minimum from a search about one site. It needn't be the lowest there, nor its charge the stable one. The cell has one defect for about 100 O, and a uniform background cancels any charge. Its O are matched to the perfect film's by the least movement, which also names any vacant site, and a distance from the defect is from the nearest of that site and its H. The O K edge is the absorption of X-rays by one O's 1s electron, in the dipole approximation, as the mean of three polarisations. The cell is made self-consistent, without spin, with a whole 1s electron or half of one taken from that O and from the cell, in the meta-GGA r²SCAN or LAK. With that density held, the empty levels are found at four special k-points. A line's energy is its level, plus the cost in total energy of the whole hole in the same functional, plus one constant for each method, which puts crystalline ZnO's highest peak at 537.6 eV, the median of seven published spectra, which span 1.1 eV. Lines are Gaussians, 1 eV wide at half height, and there are no vibrations or excitations of a second electron. Everything is for 528 to 548 eV. The edge is where the cross-section first reaches 0.25 Mb, the mean energy is weighted by it, and a peak is a maximum that stands out by 3% of the highest. An initial-state shift is the depth of r²SCAN's 1s level with no hole, less the mean in the perfect cell. For that, the levels of the half of the atoms that lie furthest from the defect are aligned with the perfect cell's. The O is the hydroxyl's, or at a vacancy the one within 4 Å whose level the vacancy changes most, up or down. It's compared with the O at the same site of the perfect film. A film's spectrum would be the mean over all its O. In, Ga and Zn count as bonded to O within 2.65, 2.35 and 2.5 Å, and to H within 2.45, 2.2 and 2.25, and H to O within 1.3. At three sites in r²SCAN with a whole hole, a 3×3×3 mesh in place of the four k-points changed the cross-section by 1% on average, and moved the edge and peaks by at most 0.1 eV, though a faint peak can come or go. No larger cell was tried, and no second code has repeated a spectrum. Six measured peaks of crystalline β-Ga₂O₃, In₂O₃ and Mg(OH)₂ were compared with our nearest ones. On the scale that we had fixed beforehand, from the highest peaks of ZnO and MgO, r²SCAN's with a whole hole were 1.0 eV off on average, or 30% of the peaks' spacing, which misses our bar of 15%. That matched different peaks of MgO, so after seeing the spectra we set the scale here on ZnO alone. On it the miss is 0.5 eV (15%) with a whole hole in either functional, which is no fresh test. Half a hole does as well on the oxides, but gives no separate first peak in the hydroxide. The heights weren't checked, and we found no measured spectrum of a film like these or of a defect. Sites with no such form, which can be most of them, give no value. Two sites that lead to one form count once, and a quantity is over those that have it in all its methods. The methods share their atoms, so they can agree on a difference that is only the sample's scatter."], "members": [{"member": "In:Ga:Zn = 2:1:1, cooled at 10 K/ps", "note": "Over 33 values, with a standard error of about 0.05. In 4, the form leaves a lasting rearrangement of the film. In 3, the form is shallow in r²SCAN, and may ionise in a larger cell. In 1, the form lies over another that a wider search found at its site.", "r²SCAN, whole hole": 538.44, "r²SCAN, half a hole": 538.55, "LAK, whole hole": 538.42}, {"member": "In:Ga:Zn = 1:2:1, cooled at 10 K/ps", "note": "Over 32 values, with a standard error of about 0.05. In 7, the form leaves a lasting rearrangement of the film.", "r²SCAN, whole hole": 538.62, "r²SCAN, half a hole": 538.9, "LAK, whole hole": 538.58}], "agreement": {"margin": 0.07, "all methods": {"on_each_member's_sign": {"agree": 2, "disagree": 0}, "on_each_pair's_order": {"agree": 1, "disagree": 0}}, "r²SCAN, half a hole against r²SCAN, whole hole": {"on_each_member's_sign": {"agree": 2, "disagree": 0}, "on_each_pair's_order": {"agree": 1, "disagree": 0}, "mean_difference": 0.195, "mean_absolute_difference_as_percent_of_the_mean_size": 0.0, "mean_absolute_difference_in_changes_between_members_as_percent_of_their_mean_size": 94.4}, "LAK, whole hole against r²SCAN, whole hole": {"on_each_member's_sign": {"agree": 2, "disagree": 0}, "on_each_pair's_order": {"agree": 1, "disagree": 0}, "mean_difference": -0.03, "mean_absolute_difference_as_percent_of_the_mean_size": 0.0, "mean_absolute_difference_in_changes_between_members_as_percent_of_their_mean_size": 11.1}}}]}